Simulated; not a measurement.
{"formula": "BaFe(AsO4)2", "space_group": "C2/m", "property": "relaxed structure and formation energy", "method": {"name": "r²SCAN+U (U = 2.5 eV on Fe)", "program": "dft", "known_error": "On oxides and halides with a U in our tests, it missed measured formation enthalpies by 0.03 eV per atom and volumes by 1% on average. Its competing phases and elements may have used any of our builds. Put on one zero, their energies agreed within 0.13 meV per atom in nine of ten, but about one magnetic run in fifty ended in another state."}, "notes": ["The hull is built from a list of measured and predicted phases of these elements, in the same method. Most of those were relaxed by a learned potential and then loosely by DFT, which in a few left the potential's cell as it was.", "The energies of the metals with a U, and of O₂, F₂ and Cl₂, each have a shift that is fitted to measured formation enthalpies.", "A label such as O1 counts that element's sites, in the structure's order.", "The formation energy is relative to bcc Ba, Fe's fitted energy, black As (not its usual form) and O₂'s fitted energy.", "Our list of phases has no other structure of this formula, so none was compared.", "Its gap is called direct or indirect in the zone of the magnetic cell, which is twice as large as the crystal's primitive cell and folds its bands.", "In our tests on oxides, the gap in r²SCAN with a U missed measured ones by 0.5 eV on average, and was about as often too wide as too narrow.", "r²SCAN+U can choose the wrong magnetic order, or give one to a crystal that really has none."], "caution": "Some of these results are doubtful; see the notes after them.", "structure": {"cell": {"a": 7.966, "b": 5.458, "c": 7.868, "beta": 96.43}, "sites": [["Ba", "2a", 0, 0, 0], ["Fe", "2c", 0, 0, 0.5], ["As", "4i", 0.3781, 0, 0.7026], ["O", "4i", 0.2302, 0, 0.5268], ["O", "4i", 0.3148, 0, 0.8967], ["O", "8j", 0.0009, 0.247, 0.3134]], "relaxed_in": "r²SCAN+U (U = 2.5 eV on Fe)", "before_relaxation": {"source": "a calculated one, made by putting other elements into a structure from the Materials Project or the Crystallography Open Database and relaxing it with the learned potential PET-OMat", "space_group": "C2/m", "cell": {"a": 8.395, "b": 5.516, "c": 7.957, "beta": 93.96}, "sites": [["Ba", "2a", 0, 0, 0], ["Fe", "2c", 0, 0, 0.5], ["As", "4i", 0.3707, 0, 0.7004], ["O", "4i", 0.2323, 0, 0.5292], ["O", "4i", 0.308, 0, 0.8989], ["O", "8j", 0.0099, 0.2452, 0.3134]]}}, "values": {"formation_energy_eV_per_atom": -1.8, "energy_above_hull_meV_per_atom": 65, "band_gap_eV": 0.61, "gap_is_direct": false, "least_direct_gap_eV": 0.64, "density_g_per_cm3": 4.6, "volume_Å3_per_atom": 14.16, "magnetic_order": "antiferromagnetic", "kind_of_order_is_decided_in_this_method": true, "net_moment_μB_per_formula_unit": 0.0, "dimensions_of_bonding": 3, "is_polar": false, "nearest_neighbours_Å": {"As–O": 1.66, "Fe–O": 1.82, "Ba–O": 2.72}, "neighbours": {"Ba": "10 O (2 at 2.72, 4 at 2.81 and 4 at 3.16 Å)", "Fe": "6 O (2 at 1.82 and 4 at 1.99 Å) [FeO₆ octahedron, angles 85 to 95°]", "As": "4 O (1 at 1.66, 2 at 1.70 and 1 at 1.71 Å) [AsO₄ tetrahedron, angles 107 to 119°]", "O1": "1 As at 1.71 Å and 1 Fe at 1.82 Å (As–O–Fe 133°)", "O2": "1 As at 1.66 Å and 3 Ba (1 at 2.72 and 2 at 3.16 Å)", "O3": "1 As at 1.70 Å, 1 Fe at 1.99 Å (As–O–Fe 131°) and 1 Ba at 2.81 Å"}, "shortest_distances_of_other_pairs_Å": {"Ba–Fe": 3.93}, "lowest_mixture_of_other_formulas": [{"formula": "BaAs2O6", "space_group": "P6_3/mcm", "share_of_atoms": 0.75, "formation_energy_eV_per_atom": -2.014, "structure_is_by_analogy": true}, {"formula": "Fe2O3", "space_group": "R-3c", "share_of_atoms": 0.208, "formation_energy_eV_per_atom": -1.703, "structure_is_from": "the Materials Project"}, {"formula": "O2", "share_of_atoms": 0.042}], "energy_above_that_mixture_meV_per_atom": 65}, "notes_on_the_results": {"notes": ["A learned potential took the relaxation's first steps, and DFT finished it. Its relaxation looked for no distortion of lower symmetry, except any that an order of spins or orbitals brings. A separate calculation of its harmonic phonons, in the same method, gave an imaginary mode. That may mean that the crystal would distort at 0 K, but in a metal or a magnet it can also be only an error of that calculation. These values are for the structure as given.", "Through its 10 O, Ba shares edges with 6 Ba, 2 Fe and 4 As, and corners with 2 As. Through its 6 O, Fe shares edges with 2 Ba, and corners with 6 As. Through its 4 O, As shares edges with 2 Ba, and corners with 1 Ba and 3 Fe.", "Occupations of the d shells' natural orbitals, out of 1 for each spin, with U = 2.5 eV on Fe: Fe, majority 0.99 × 4, 0.72 and minority 0.34, 0.28, 0.19, 0.13, 0.09.", "The electrons with a U may settle in several states, and this is the lowest that a search found in this cell."]}, "run_times": {"relaxation_and_ground_state": ["The learned potential PET-OMat, first guess at the structure, which DFT may not use (12 atoms): 10 s on 4 vCPUs (Intel Xeon).", "r²SCAN+U single point, 9 runs: from 11 s (12 atoms, 108 k-points, light settings) to 20 s (12 atoms, 128 k-points, spin-polarised, light settings) on 4 vCPUs (AMD EPYC), summing to 2.4 min.", "r²SCAN+U single point, 8 runs (spin-polarised): from 10 s (24 atoms, 60 k-points, light settings) to 33 s (24 atoms, 120 k-points) on 16 vCPUs (AMD EPYC), summing to 2.1 min.", "r²SCAN+U search for the lowest filling of the orbitals, 3 runs (spin-polarised, light settings): from 8 s (12 atoms, 18 k-points) to 17 s (24 atoms, 12 k-points) on 4 vCPUs (AMD EPYC), summing to 35 s.", "r²SCAN+U relaxation, 2 runs (12 atoms, spin-polarised, 9 steps): 17 s (63 k-points) and 29 s (240 k-points) on 16 vCPUs (AMD EPYC).", "r²SCAN+U single point with band energies, 3 runs (24 atoms, 120 k-points, spin-polarised): from 31 s (bands at 15 k-points) to 67 s (bands at 216 k-points) on 16 vCPUs (AMD EPYC), summing to 2.3 min.", "Together these used 96 vCPU-minutes."]}}